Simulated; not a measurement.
{"formula": "Ba7Ti2Ta4O21", "space_group": "R-3m", "property": "refractive index and optical absorption", "method": {"name": "r²SCAN by independent particles, moved to HSE06's gap, without excitons, local fields, phonons or spin–orbit coupling", "program": "dft", "known_error": "In our tests on 54 crystals with direct gaps over 1.2 eV, it missed the refractive index measured below the gap by 3% on average, while Abbe numbers were about a quarter too high, and absorption near the edge was often only half the measured."}, "notes": ["The onsets share the error of HSE06's gap. In our tests on 35 oxides of early transition metals to which it gave over 4 eV, HSE06's gap was always wider than the measured one, mostly an edge of absorption, by 1.0 eV on average.", "Coordinates of k are in the reciprocal axes of the conventional cell.", "The remaining notes are on the crystal's structure and ground state.", "In a wide-gap oxide of Ti, V, Nb, Ta, Mo or W, the gap in r²SCAN is typically 0 to 15% below the measured edge of absorption, by our tests."], "caution": "Some of these results are doubtful; see the notes after them.", "values": {"refractive_index_at_long_wavelengths": 2.1, "electronic_permittivity": 4.42, "refractive_index_at_589_nm": 2.15, "refractive_index_at_589_nm_by_polarisation": {"across c": 2.19, "along c": 2.09}, "birefringence_at_long_wavelengths": 0.09, "birefringence_at_589_nm": 0.099, "abbe_number": 30, "onset_of_direct_absorption_at_1_per_μm_eV": 4.73, "onset_above_band_gap_eV": 0.44, "onset_of_direct_absorption_at_10_per_μm_eV": 5.04, "direct_absorption_at_589_nm_per_μm": 0, "efficiency_of_an_ideal_solar_cell_0.5_μm_thick_by_direct_absorption_percent": 0.0}, "structure": {"cell": {"a": 5.767, "c": 49.67}, "sites": [["Ba", "3a", 0, 0, 0], ["Ba", "6c", 0, 0, 0.1503], ["Ba", "6c", 0, 0, 0.2357], ["Ba", "6c", 0, 0, 0.3818], ["Ti", "6c", 0, 0, 0.0747], ["Ta", "6c", 0, 0, 0.3081], ["Ta", "6c", 0, 0, 0.4553], ["O", "9e", 0.5, 0, 0], ["O", "18h", 0.1634, 0.8366, 0.0924], ["O", "18h", 0.1637, 0.8363, 0.4726], ["O", "18h", 0.1643, 0.8357, 0.7127]], "relaxed_in": "r²SCAN", "starting_structure": "a guess, made by putting other elements into another crystal's structure, and relaxing or resizing it with learned potentials"}, "ground_state": {"method": "r²SCAN", "program": "dft", "energy_above_hull_meV_per_atom": 2, "magnetic_order": "none"}, "notes_on_the_results": {"notes": ["Every transition is moved up by 0.94 eV, which makes the least direct gap 4.29 eV, as in HSE06. That is also its band gap, to within 0.02 eV.", "The transition across r²SCAN's least direct gap, at the zone-boundary point k = (0, 0, 1.5), is weak: its Kane energy 2|p|²/m is 0.01 eV, as a mean over polarisations (0.02 across c and 0.00 along c). That is summed over the 3 transitions within about 0.03 eV of the lowest. The first transition at that point whose mean Kane energy is 1 eV or more lies 0.51 eV higher.", "Direct absorption that is under 1 per μm, but can still matter in a thick piece, begins at the least direct gap of 4.29 eV.", "Some polarisation reaches 1 per μm at 4.60 eV, and at 4.74 eV all of them do, a spread of 0.15 eV. By axis, it is first reached at 4.60 eV across c and 4.68 eV along c. In between, the strongest absorption falls back to 0.85 per μm, at 4.66 eV.", "Up to 11 eV, the mean ε₂, smoothed by 0.1 eV, has peaks of 4.3 at 5.7 eV, 5.8 at 7.1 eV and 4.9 at 10.1 eV.", "Spin–orbit coupling, which is left out, narrows the least direct gap by 0.07 eV, and may move the onsets by as much."]}, "run_times": {"this_property": ["HSE06 single point with band energies (34 atoms, 16 k-points, bands at 2 k-points): 30 s on 16 vCPUs (AMD EPYC).", "r²SCAN single point with independent-particle optics (34 atoms, 49 k-points, 303 bands, k·p interpolation between the k-points): 1.9 min on 4 vCPUs (AMD EPYC).", "r²SCAN single point with independent-particle optics (34 atoms, 49 k-points, 1 k-point for the optics, 119 empty bands): 38 s on 4 vCPUs (AMD EPYC).", "Together these used 18 vCPU-minutes."]}}